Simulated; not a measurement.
{"formula": "Mn2O(PO4)", "space_group": "Pnma", "property": "electric field gradients and quadrupole couplings", "method": {"name": "r²SCAN+U (U = 1.7 eV on Mn)", "program": "dft", "known_error": "In our tests on 74 crystals, none a known magnet or with a U, 83 quadrupole couplings lay typically 10% from the measured ones, but small ones can be far off, and in four salts with nearly degenerate d orbitals Fe's Mössbauer splittings were mostly 1.6 to 3 times too large."}, "notes": ["The gradients are for atoms at rest. Vzz is the tensor's principal value of largest size. A coupling is the size of eQVzz/h, for the isotope's tabulated quadrupole moment Q (Stone, IAEA, INDC(NDS)-0833, 2021). A site's number counts its element's sites in the structure's order.", "The gradients are those of the magnetic state, whose order, uneven filling of the orbitals or slight distortion can give a site a gradient or an asymmetry that the structure's symmetry forbids. Where it makes a site's atoms differ, the largest is given. An NQR line leaves out the hyperfine field of that order, which would split it.", "The remaining notes are on the crystal's structure and ground state.", "In our tests on oxides, the gap in r²SCAN with a U missed measured ones by 0.5 eV on average, and was about as often too wide as too narrow.", "r²SCAN+U can choose the wrong magnetic order, or give one to a crystal that really has none."], "caution": "Some of these results are doubtful; see the notes after them.", "values": {"sites": {"Mn1": {"Vzz_1e21_V_per_m2": 1.75, "asymmetry": 0.35, "Vzz_axis": "at 37° to its shortest bond (to O)", "isotope": "55Mn", "quadrupole_coupling_size_MHz": 14.0, "highest_NQR_line_MHz": 4.09}, "Mn2": {"Vzz_1e21_V_per_m2": -3.15, "asymmetry": 0.25, "isotope": "55Mn", "quadrupole_coupling_size_MHz": 25.1, "highest_NQR_line_MHz": 7.45}, "P": {"Vzz_1e21_V_per_m2": -1.6, "asymmetry": 0.13}, "O1": {"Vzz_1e21_V_per_m2": -9.4, "asymmetry": 0.15, "isotope": "17O", "quadrupole_coupling_size_MHz": 5.82, "highest_NQR_line_MHz": 1.74}, "O2": {"Vzz_1e21_V_per_m2": 8.31, "asymmetry": 0.35, "isotope": "17O", "quadrupole_coupling_size_MHz": 5.14, "highest_NQR_line_MHz": 1.51}, "O3": {"Vzz_1e21_V_per_m2": 9.68, "asymmetry": 0.11, "isotope": "17O", "quadrupole_coupling_size_MHz": 5.99, "highest_NQR_line_MHz": 1.79}, "O4": {"Vzz_1e21_V_per_m2": 8.87, "asymmetry": 0.81, "isotope": "17O", "quadrupole_coupling_size_MHz": 5.49, "highest_NQR_line_MHz": 1.5}}}, "structure": {"cell": {"a": 8.109, "b": 6.143, "c": 7.717}, "sites": [["Mn", "4a", 0, 0, 0], ["Mn", "4c", 0.1496, 0.25, 0.3796], ["P", "4c", 0.3184, 0.25, 0.8312], ["O", "4c", 0.048, 0.25, 0.1376], ["O", "4c", 0.3628, 0.25, 0.6358], ["O", "4c", 0.4733, 0.25, 0.9387], ["O", "8d", 0.2145, 0.0428, 0.865]], "relaxed_in": "r²SCAN+U (U = 1.7 eV on Mn)", "starting_structure": "a calculated one from the Materials Project"}, "ground_state": {"method": "r²SCAN+U", "program": "dft", "energy_above_hull_meV_per_atom": 4, "magnetic_order": "antiferromagnetic"}, "notes_on_the_results": {"notes": ["By Löwdin's projections, Mn1's d orbitals hold 5.00 electrons, and dxy + dx²−y² − (dxz + dyz)/2 − dz² is +0.15, with z along the axis of Vzz; Mn2's d orbitals hold 5.19 electrons, and dxy + dx²−y² − (dxz + dyz)/2 − dz² is −0.02, with z along the axis of Vzz. These counts move charge from anions to cations, so they compare only between sites with like neighbours, and to about 0.03 electron. A positive imbalance makes Vzz more positive, but uneven p orbitals, which aren't counted, often outweigh it.", "Where the asymmetry is near 1, Vzz's sign and axis say little.", "The remaining notes are on the crystal's structure and ground state.", "The electrons with a U may settle in several states, and this is the lowest that a search found in this cell."]}, "run_times": {"this_property": ["r²SCAN+U single point with electric field gradients (64 atoms, 60 k-points, spin-polarised): 4.5 min on 16 vCPUs (AMD EPYC).", "r²SCAN+U single point (64 atoms, 60 k-points, spin-polarised): 5.3 min on 16 vCPUs (AMD EPYC).", "Together these used 2.6 vCPU-hours."]}}